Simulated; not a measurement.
{"formula": "Mn3(AsO4)2", "space_group": "P2_1/c", "property": "orbital make-up of the electronic states", "method": {"name": "r²SCAN+U (U = 1.7 eV on Mn), with Löwdin's projections of the states", "program": "our DFT code", "known_error": "In our tests on eleven compounds of Cr to Ni, VASP's U, which acts on other orbitals than our DFT code's, gave the d states 1 to 9 points more of the valence edge, in one made the lowest empty state another band's, and moved the d states' centre up by up to 0.4 eV and the anion's p down by up to 0.6 in the five where those were compared, while another choice of orbitals often changes a share by 10 to 60% of itself."}, "notes": ["Our DFT code projects the states on free atoms' orbitals, made orthogonal by Löwdin's method, and our own script averages over energy, so counts and shares are approximate.", "A shell's centre is the mean energy of the middle 80% of its filled states, over all its element's atoms, and its marks are the means around their 10% and 90% points. Its count includes its share of the bonds, so a formally empty shell has one too.", "What a shell has below the lowest energy that is counted, as in the 2s bands of N, O and F, is left out, so its count can be short.", "Energies are from the valence-band top, and states are counted down to −12 eV, or −17 for As 4s. A shell may have gaps between its marks, so its centre is a mean and needn't be a level. Weight in a distant band can pull a mark far out, and the centre too.", "The U lowers the filled states of the shell that it acts on and raises the empty ones, so these figures depend on its size.", "The shares of the highest filled and the lowest empty state are means over any states that are degenerate with them. Those within 0.3 eV can differ, since a flatter band nearby can outweigh that state.", "The remaining notes are on the crystal's structure and ground state.", "A real form can lie above another if it is made at high pressure or temperature. DFT can also misrank two forms, as r²SCAN puts rutile above anatase, and hcp Co above bcc.", "In our tests on oxides of divalent Mn or Ni, the gap in r²SCAN with a U was mostly too narrow, by up to 1.8 eV.", "r²SCAN+U can choose the wrong magnetic order, or give one to a crystal that really has none."], "caution": "Some of these results are doubtful; see the notes after them.", "values": {"filled_shells": {"Mn 3d": {"electrons_per_atom": 5.1, "centre_eV": -2.64, "lower_mark_eV": -5.0, "upper_mark_eV": -0.9}, "As 4s": {"electrons_per_atom": 0.5, "centre_eV": -9.83, "lower_mark_eV": -10.1, "upper_mark_eV": -8.3}, "As 4p": {"electrons_per_atom": 1.2, "centre_eV": -6.22, "lower_mark_eV": -7.0, "upper_mark_eV": -3.7}, "O 2p": {"electrons_per_atom": 5.1, "centre_eV": -4.01, "lower_mark_eV": -7.2, "upper_mark_eV": -1.7}}, "shares_within_0.3_eV_of_the_valence_band_top_percent": {"Mn 3d": 52, "O 2p": 40, "As 4p": 1, "the rest": 7}, "shares_within_0.3_eV_of_the_conduction_band_bottom_percent": {"As 4s": 14, "O 2p": 11, "Mn 3d": 2, "As 4p": 1, "the rest": 72}, "shares_of_the_highest_filled_state_percent": {"Mn 3d": 51, "O 2p": 41, "the rest": 8}, "shares_of_the_lowest_empty_state_percent": {"As 4s": 13, "O 2p": 8, "Mn 3d": 2, "As 4p": 1, "the rest": 77}}, "structure": {"cell": {"a": 9.11, "b": 11.818, "c": 6.437, "beta": 98.64}, "sites": [["Mn", "4e", 0.06, 0.1131, 0.1414], ["Mn", "4e", 0.2687, 0.0798, 0.6696], ["Mn", "4e", 0.3666, 0.6977, 0.6268], ["As", "4e", 0.0874, 0.6365, 0.8917], ["As", "4e", 0.3934, 0.0826, 0.1897], ["O", "4e", 0.0715, 0.2103, 0.606], ["O", "4e", 0.0753, 0.5655, 0.6608], ["O", "4e", 0.1204, 0.5606, 0.1161], ["O", "4e", 0.2312, 0.7258, 0.8792], ["O", "4e", 0.2604, 0.0827, 0.9768], ["O", "4e", 0.2866, 0.1183, 0.372], ["O", "4e", 0.4764, 0.5456, 0.7358], ["O", "4e", 0.4791, 0.6828, 0.3353]], "relaxed_in": "r²SCAN+U (U = 1.7 eV on Mn)", "starting_structure": "a measured one from the Crystallography Open Database"}, "ground_state": {"method": "r²SCAN+U", "program": "our DFT code", "energy_above_hull_meV_per_atom": 10, "magnetic_order": "ferrimagnetic", "kind_of_order_is_decided_in_this_method": false}, "notes_on_the_results": {"notes": ["The rest of the states lies in shells that aren't named, such as most elements' outer s, or in no orbital, as between the atoms. At the conduction-band bottom it is so large that the named shells are a poor description. Most metals' empty p shells aren't projected on, so their neighbours' counts and shares take in part of that weight.", "The remaining notes are on the crystal's structure and ground state.", "The crystal lies 10 meV per atom above another structure of this formula, a measured one (COD 1560681) in space group P2_1/c too but with its atoms arranged differently.", "The magnetic order is undecided, since the lowest states are too close to rank with confidence.", "The gap depends on the order: in r²SCAN+U and on the same k-points, another state, with a net moment of 5.0 μB per formula unit, has a gap that is 0.12 eV narrower."]}, "run_times": {"this_property": ["Our DFT code, r²SCAN+U single point with density of states (52 atoms, 36 k-points, 270-point k-mesh for the density of states, spin-polarised): 14 min on 16 vCPUs (AMD EPYC)."]}}